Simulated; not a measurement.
{"material": "amorphous SiO₂/largely crystalline HfO₂ with an oxide layer of 50% Al and 50% Ce, at 10.9×10¹⁴ cations/cm²", "family": "thinner and thicker dipole layers between amorphous silica and largely crystalline hafnia", "design": {"dopant": "Al", "codopant": "Ce", "share": 50, "cations": 12}, "added_cations_1e14_per_cm2": {"Al": 5.44, "Ce": 5.44}, "method": "Learned potentials made this structure. NEP89 quenched the two films, and PET-MAD relaxed them, and then, with every mass set to 25 u, melted the middle of the stack at 5000 K, held it at 3200 K for 4.5 ps, cooled it to 1400 K in 9 ps and then to 100 K, and relaxed it. r²SCAN at 500 eV (PAW, Γ point, dipole correction) then relaxed it for up to 12 steps, towards 0.12 eV/Å. Atoms tagged 0 stayed where the potentials put them, and those tagged 2 moved as one body. The undoped stacks' and crystalline oxides' values were calculated beforehand in the DFT code, with the same PAW files. A threshold shift is the vacuum step of a blank, which is the same stack with a layer of HfO₂, less this stack's. The blank's layer has as many cations as this one. What HSE06 adds to the blank is taken from a blank with eight. No cell was tested for whether bonds still join the silica to the hafnia.", "check_against_measurements": "At this dose the method failed its check. With La, Al and Y, mean shifts from the blank were 0.37 V off, where predicting no shift gives 0.29, though the three came out in the measured order. From the stack with no layer, which wasn't the check's zero, they were 0.20 V off. The measured values were interpolated or scaled from other doses, and the other elements and quantities are unchecked at this one. Measured with Al alone, in other stacks: +40 mV for each 10¹⁴/cm² (Suarez-Segovia et al., IEEE Electron Device Letters), and +0.12 V for 0.56 nm of its oxide (Zheng et al., IEEE Transactions on Electron Devices, 2022). No measured shift was compared for Ce.", "limits": "There is no silicon channel, gate metal or fixed charge, and the layer was put at the interface by hand. The potentials have no explicit long-range electrostatics. PET-MAD's energies favour large dipoles more than r²SCAN's do, so it probably exaggerates differences between layers. The slab's free faces can set its gap. The melt's height is fixed by an assumed volume for each oxide, which the added thickness mostly repeats.", "note": "This is one small glass. Its step scatters from glass to glass by 0.6 to 1.2 V, depending on the layer, so only the mean of many is a prediction. A state's shares are as the DFT code divides it among the atoms, and another division would give other shares.", "zero_of_the_shifts": "The blank only adds HfO₂ to HfO₂, which should shift nothing, yet its vacuum step lies 0.41 ± 0.05 V from that of the stack with no layer, for an unknown cause. So the zero of these shifts is unsure by about that much, and those from the blank were mostly more negative than the measured ones.", "threshold_shift_of_all_cells_V": {"mean": -0.475, "standard_error": 0.065, "cells": 122, "mean_from_the_stack_with_no_layer": -0.058}, "r2SCAN": {"vacuum_step_hafnia_less_silica_eV": -1.277, "slab_gap_eV": 0.938, "highest_filled_state_shares": {"Si": 0.0, "O": 0.95, "Hf": 0.05, "Al": 0.0, "Ce": 0.0}, "lowest_empty_state_shares": {"Si": 0.0, "O": 0.04, "Hf": 0.0, "Al": 0.0, "Ce": 0.96}, "threshold_shift_V": -0.659, "largest_force_left_eV_per_angstrom": 0.114, "dopants": {"Al": {"effective_coordination_number": 4.76, "oxygen_bond_angstrom": 1.827, "share_of_its_oxygens_on_Si": 0.43, "share_of_its_oxygens_on_Hf": 0.54}, "Ce": {"effective_coordination_number": 5.38, "oxygen_bond_angstrom": 2.262, "share_of_its_oxygens_on_Si": 0.32, "share_of_its_oxygens_on_Hf": 0.61}}, "Si_O_Si_bridges": 38, "oxygens_on_one_Si": 20, "O_O_bonds": 0}, "structure_from_the_learned_potentials": {"cell_angstrom": [10.5, 10.5, 30.0], "elements": "Si O Si Si Si O O Si O O Si O O O O O Si O Si O O O O Si O Si Si O O O O Si O O O Si Si Si O O O Si Si Si Si O Si O O O O O O Si O O Si O O O O O O O O O Si O O Si O O Hf Hf O O O O Hf O Hf O O O O O O O Hf O O O O Hf Hf O O O Hf Hf O O Hf Hf O O O Hf O O O O O O O Hf Hf O Hf O O O O O O O O Hf O Hf O Hf Hf O O Hf O Hf O Hf O Hf Hf O Al O O Ce O O Ce Ce O O O Ce Al O Al O O O O Al O O O Ce Al O O O Al O O Ce O", "tags": "000101000001100001110101011000110100001110110110101011000011010011101011212221211122111211212222122122212211221122212211112211121211211221221111111111111111111111111111111111111", "positions_angstrom": [[4.517, 4.554, 6.03], [3.075, 4.313, 6.724], [4.161, 9.939, 6.047], [7.769, 8.006, 12.422], [8.043, 7.101, 6.113], [4.283, 0.665, 10.055], [4.951, 3.144, 5.374], [3.866, 0.668, 8.528], [1.1, 3.578, 8.39], [8.564, 9.489, 8.479], [5.426, 1.963, 6.391], [9.65, 0.461, 10.411], [2.224, 3.219, 15.68], [9.339, 2.092, 8.118], [1.422, 2.11, 6.283], [8.844, 5.83, 5.516], [1.598, 0.598, 6.864], [10.156, 5.555, 12.683], [5.715, 0.843, 10.749], [8.161, 8.989, 11.226], [9.036, 8.365, 6.175], [7.226, 4.198, 12.699], [6.899, 2.22, 6.956], [0.914, 5.444, 16.469], [2.257, 0.732, 8.342], [5.72, 6.483, 11.06], [8.404, 10.086, 9.987], [7.51, 6.721, 7.611], [4.508, 1.939, 7.745], [8.569, 0.456, 6.222], [0.902, 7.514, 14.039], [3.156, 10.262, 14.066], [5.689, 4.797, 7.137], [5.929, 2.382, 11.212], [2.621, 10.382, 5.828], [6.006, 6.187, 7.909], [9.541, 4.578, 6.232], [8.461, 1.982, 6.737], [5.094, 7.994, 11.198], [5.789, 6.066, 9.512], [3.174, 1.272, 13.419], [9.264, 9.726, 7.012], [6.943, 2.664, 12.434], [6.946, 5.237, 16.71], [1.624, 3.633, 6.837], [4.777, 5.508, 11.921], [3.949, 5.194, 13.28], [5.227, 0.574, 5.576], [7.206, 6.634, 11.757], [0.638, 4.596, 5.973], [2.363, 5.457, 12.957], [5.017, 7.252, 7.189], [4.236, 3.664, 13.802], [5.086, 8.977, 12.473], [9.304, 4.631, 7.866], [4.519, 5.859, 5.039], [5.155, 7.275, 5.562], [0.322, 10.137, 7.056], [7.418, 3.973, 15.813], [5.576, 10.451, 12.088], [6.736, 7.377, 5.178], [5.851, 8.709, 16.37], [4.384, 8.617, 5.141], [4.37, 9.854, 7.687], [8.685, 7.777, 13.721], [9.725, 3.375, 10.306], [0.954, 5.986, 13.56], [8.979, 3.137, 5.715], [3.629, 8.998, 13.142], [10.008, 3.449, 8.751], [6.964, 0.363, 9.876], [0.309, 9.081, 16.938], [3.73, 2.931, 23.44], [1.974, 7.008, 20.581], [8.973, 1.52, 22.955], [3.732, 1.559, 24.915], [1.983, 4.049, 23.138], [3.679, 0.493, 20.401], [0.231, 2.935, 23.436], [7.284, 2.639, 21.303], [5.581, 1.278, 20.504], [0.535, 4.218, 17.538], [5.478, 1.521, 22.954], [3.728, 6.819, 24.886], [3.683, 2.931, 21.259], [0.179, 6.249, 19.429], [3.366, 9.371, 17.308], [1.985, 9.306, 23.126], [5.38, 7.243, 20.67], [5.369, 5.382, 17.091], [7.23, 4.38, 24.959], [2.023, 4.935, 20.483], [3.727, 4.377, 24.961], [0.233, 8.189, 23.407], [5.478, 5.527, 24.524], [8.979, 4.046, 23.144], [0.603, 2.117, 12.419], [3.736, 9.615, 24.945], [8.983, 0.265, 24.532], [0.204, 4.205, 19.767], [5.478, 4.047, 23.149], [0.232, 4.38, 24.953], [7.233, 8.186, 23.411], [3.929, 4.316, 19.736], [0.23, 6.819, 24.878], [5.476, 6.774, 22.932], [8.874, 5.084, 20.675], [9.078, 7.063, 20.758], [5.488, 9.304, 23.13], [1.982, 6.779, 22.928], [0.455, 0.316, 20.506], [4.809, 2.399, 16.001], [7.228, 1.561, 24.916], [0.234, 9.617, 24.945], [0.232, 1.56, 24.906], [9.084, 1.263, 20.608], [3.734, 8.187, 23.408], [7.228, 6.82, 24.887], [4.541, 0.533, 16.956], [3.647, 8.025, 21.318], [7.726, 1.037, 16.033], [2.826, 1.263, 17.522], [8.974, 6.776, 22.929], [7.237, 9.616, 24.95], [8.996, 8.095, 18.964], [5.724, 5.277, 20.47], [0.267, 7.92, 21.361], [1.982, 5.527, 24.517], [5.587, 2.957, 19.358], [7.228, 2.933, 23.442], [0.174, 2.828, 21.347], [10.245, 8.914, 14.974], [8.98, 5.527, 24.519], [5.802, 0.489, 18.481], [7.254, 7.826, 21.261], [5.485, 0.265, 24.534], [1.986, 1.523, 22.953], [7.265, 4.104, 19.89], [8.983, 9.304, 23.127], [1.986, 0.265, 24.531], [0.536, 5.027, 14.903], [2.064, 1.535, 20.895], [3.94, 4.303, 15.966], [5.813, 8.06, 18.917], [4.682, 1.949, 14.261], [3.744, 6.413, 19.38], [7.731, 4.998, 18.101], [8.631, 5.0, 14.052], [6.4, 8.489, 13.421], [4.508, 0.08, 14.957], [8.867, 2.398, 17.024], [1.23, 10.385, 18.24], [4.35, 5.948, 14.65], [8.447, 8.896, 16.047], [9.149, 0.498, 18.552], [7.518, 9.549, 18.142], [1.85, 2.801, 17.432], [2.474, 5.882, 16.552], [7.104, 8.13, 15.24], [10.368, 6.628, 16.722], [1.449, 2.536, 19.213], [1.563, 8.244, 18.98], [7.337, 6.416, 15.636], [0.038, 7.609, 18.156], [1.689, 10.096, 14.7], [7.349, 0.2, 20.504], [0.418, 1.654, 16.754], [4.214, 7.51, 17.373], [9.795, 1.945, 11.292], [9.594, 0.131, 14.17], [6.433, 1.876, 13.793], [3.325, 3.826, 17.936], [8.239, 1.306, 14.283], [8.328, 1.804, 12.354], [9.296, 2.764, 14.674], [0.943, 1.898, 14.349], [8.994, 2.901, 19.304]]}, "structure_after_r2SCAN": {"cell_angstrom": [10.5, 10.5, 30.0], "elements": "Si O Si Si Si O O Si O O Si O O O O O Si O Si O O O O Si O Si Si O O O O Si O O O Si Si Si O O O Si Si Si Si O Si O O O O O O Si O O Si O O O O O O O O O Si O O Si O O Hf Hf O O O O Hf O Hf O O O O O O O Hf O O O O Hf Hf O O O Hf Hf O O Hf Hf O O O Hf O O O O O O O Hf Hf O Hf O O O O O O O O Hf O Hf O Hf Hf O O Hf O Hf O Hf O Hf Hf O Al O O Ce O O Ce Ce O O O Ce Al O Al O O O O Al O O O Ce Al O O O Al O O Ce O", "tags": "000101000001100001110101011000110100001110110110101011000011010011101011212221211122111211212222122122212211221122212211112211121211211221221111111111111111111111111111111111111", "positions_angstrom": [[4.517, 4.554, 6.03], [3.075, 4.313, 6.724], [4.161, 9.939, 6.047], [7.866, 8.023, 12.372], [8.043, 7.101, 6.113], [4.337, 0.697, 10.046], [4.951, 3.144, 5.374], [3.866, 0.668, 8.528], [1.1, 3.578, 8.39], [8.564, 9.489, 8.479], [5.426, 1.963, 6.391], [9.713, 0.481, 10.419], [2.36, 3.469, 15.684], [9.339, 2.092, 8.118], [1.422, 2.11, 6.283], [8.844, 5.83, 5.516], [1.598, 0.598, 6.864], [10.277, 5.64, 12.661], [5.761, 0.874, 10.761], [8.237, 9.0, 11.178], [9.036, 8.365, 6.175], [7.329, 4.212, 12.746], [6.899, 2.22, 6.956], [1.1, 5.782, 16.436], [2.257, 0.732, 8.342], [5.76, 6.521, 11.051], [8.459, 10.123, 9.973], [7.51, 6.721, 7.611], [4.508, 1.939, 7.745], [8.569, 0.456, 6.222], [1.04, 7.692, 13.933], [3.349, 10.382, 14.256], [5.689, 4.797, 7.137], [6.016, 2.397, 11.261], [2.621, 10.382, 5.828], [6.006, 6.187, 7.909], [9.541, 4.578, 6.232], [8.461, 1.982, 6.737], [5.084, 8.002, 11.288], [5.801, 6.125, 9.505], [3.325, 1.344, 13.517], [9.264, 9.726, 7.012], [7.044, 2.674, 12.471], [7.136, 5.436, 16.718], [1.624, 3.633, 6.837], [4.846, 5.466, 11.831], [4.048, 5.246, 13.212], [5.227, 0.574, 5.576], [7.259, 6.664, 11.72], [0.638, 4.596, 5.973], [2.456, 5.547, 12.948], [5.017, 7.252, 7.189], [4.316, 3.739, 13.779], [5.176, 9.011, 12.538], [9.304, 4.631, 7.866], [4.519, 5.859, 5.039], [5.155, 7.275, 5.562], [0.322, 10.137, 7.056], [7.619, 4.074, 15.98], [5.621, 10.48, 12.097], [6.736, 7.377, 5.178], [6.079, 8.653, 16.236], [4.384, 8.617, 5.141], [4.37, 9.854, 7.687], [8.79, 7.837, 13.676], [9.745, 3.37, 10.315], [1.065, 6.149, 13.516], [8.979, 3.137, 5.715], [3.826, 9.084, 13.394], [10.008, 3.449, 8.751], [7.022, 0.408, 9.897], [0.37, 9.486, 17.013], [3.938, 3.381, 23.446], [2.185, 7.41, 20.607], [9.182, 1.97, 22.961], [3.94, 2.009, 24.92], [2.191, 4.499, 23.144], [3.883, 0.94, 20.417], [0.44, 3.385, 23.441], [7.483, 3.107, 21.322], [5.801, 1.714, 20.584], [0.7, 4.601, 17.528], [5.687, 1.971, 22.96], [3.936, 7.269, 24.891], [3.888, 3.379, 21.257], [0.356, 6.64, 19.416], [3.649, 9.722, 17.465], [2.194, 9.756, 23.132], [5.601, 7.659, 20.669], [5.549, 5.625, 17.022], [7.439, 4.83, 24.965], [2.221, 5.354, 20.472], [3.935, 4.827, 24.966], [0.442, 8.639, 23.412], [5.687, 5.977, 24.53], [9.187, 4.496, 23.149], [0.692, 2.181, 12.447], [3.945, 10.065, 24.95], [9.192, 0.715, 24.538], [0.384, 4.606, 19.772], [5.687, 4.497, 23.154], [0.441, 4.83, 24.959], [7.442, 8.636, 23.416], [4.128, 4.722, 19.708], [0.438, 7.269, 24.884], [5.684, 7.224, 22.938], [9.055, 5.501, 20.682], [9.274, 7.475, 20.782], [5.696, 9.754, 23.135], [2.191, 7.229, 22.934], [0.655, 0.753, 20.511], [4.986, 2.688, 16.036], [7.436, 2.011, 24.922], [0.443, 10.067, 24.95], [0.441, 2.01, 24.911], [9.237, 1.685, 20.693], [3.943, 8.637, 23.414], [7.436, 7.27, 24.893], [4.692, 0.958, 17.141], [3.858, 8.432, 21.304], [7.908, 1.1, 16.102], [2.956, 1.628, 17.622], [9.183, 7.226, 22.935], [7.446, 10.066, 24.956], [9.178, 8.481, 18.969], [5.912, 5.693, 20.467], [0.476, 8.331, 21.356], [2.19, 5.977, 24.523], [5.798, 3.354, 19.349], [7.436, 3.383, 23.447], [0.374, 3.273, 21.362], [10.463, 9.032, 15.046], [9.188, 5.977, 24.525], [6.096, 0.826, 18.527], [7.456, 8.25, 21.262], [5.694, 0.715, 24.539], [2.195, 1.973, 22.959], [7.46, 4.535, 19.892], [9.191, 9.754, 23.133], [2.194, 0.715, 24.536], [0.626, 5.294, 14.921], [2.271, 1.982, 20.917], [4.086, 4.562, 15.929], [6.054, 8.432, 18.883], [4.814, 2.093, 14.346], [3.946, 6.814, 19.356], [7.904, 5.466, 18.12], [8.783, 5.008, 14.036], [6.54, 8.536, 13.387], [4.648, 0.307, 15.18], [9.03, 2.567, 17.118], [1.388, 10.729, 18.327], [4.528, 6.064, 14.514], [8.621, 8.965, 15.994], [9.229, 0.854, 18.617], [7.713, 9.794, 17.964], [1.988, 3.162, 17.455], [2.666, 6.178, 16.451], [7.36, 8.152, 15.105], [10.657, 7.067, 16.66], [1.604, 2.956, 19.23], [1.734, 8.624, 18.986], [7.575, 6.447, 15.509], [0.215, 7.978, 18.172], [1.874, 10.22, 14.879], [7.524, 0.658, 20.712], [0.589, 1.958, 16.821], [4.442, 7.817, 17.348], [9.881, 1.953, 11.312], [9.793, 0.244, 14.244], [6.552, 1.922, 13.854], [3.48, 4.188, 17.927], [8.407, 1.383, 14.354], [8.443, 1.83, 12.417], [9.438, 2.872, 14.695], [1.12, 2.023, 14.377], [9.168, 3.294, 19.31]]}, "run_times": ["melt and quench of 2 cells with the learned potential PET-MAD, 64 runs (177 atoms): 2,208 to 4,843 s each on 4 vCPUs (AMD EPYC, Intel Xeon).", "r²SCAN relaxation, 127 runs (177 atoms): 506 to 12,526 s each on 16 vCPUs (AMD EPYC, Intel Xeon).", "HSE06 single point, 4 runs (177 atoms): 598 to 713 s each on 16 vCPUs (AMD EPYC).", "r²SCAN relaxation, with no result as it passed its time limit: 21,604 s on 16 vCPUs (AMD EPYC)."]}